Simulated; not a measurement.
{"formula": "Ru3Sn7", "space_group": "Im-3m", "property": "Bader charges", "method": {"name": "r²SCAN, with Bader's analysis of the density", "program": "our DFT code", "known_error": "In our tests on over 100 crystals, our DFT code's and VASP's mean charges of an element differed by 0.01 e in the median, and by about 0.3 e at most, in perchlorates, where our DFT code's match a calculation with all the electrons."}, "notes": ["Sites are numbered by element in the order of the structure's list, and are given only where an element's atoms differ by 0.05 e or more.", "A Bader charge is not an oxidation state: in a salt it's usually smaller, and in an alloy it also counts how the atoms share the space.", "Our own script averages the atoms' charges, and gives any maximum of the density on a bond between two like atoms of a non-metal or metalloid to those atoms.", "Electrons between the atoms, as in an electride, count as an atom's unless the density has a maximum there.", "The values leave out spin–orbit coupling."], "structure": {"cell": {"a": 9.397}, "sites": [["Ru", "12e", 0.345, 0, 0], ["Sn", "12d", 0.25, 0, 0.5], ["Sn", "16f", 0.1606, 0.1606, 0.1606]], "relaxed_in": "r²SCAN", "starting_structure": "a measured one from the Crystallography Open Database"}, "values": {"mean_charges_e": {"Ru": -0.83, "Sn": 0.35}, "charges_of_unlike_sites_e": {"Sn1": 0.4, "Sn2": 0.32}, "mean_basin_volumes_Å3": {"Ru": 19.4, "Sn": 21.3}}, "ground_state": {"method": "r²SCAN", "program": "our DFT code", "energy_above_hull_meV_per_atom": 0, "magnetic_order": "none"}, "run_times": {"this_property": ["Our DFT code, r²SCAN single point with Bader charges (20 atoms, 6×6×6 k-mesh): 62 s on 4 vCPUs (Intel Xeon)."]}}